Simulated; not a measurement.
{"formula": "Ca3Ag6Ga5", "space_group": "Pmmn", "property": "relaxed structure and formation energy", "method": {"name": "r²SCAN", "program": "dft", "known_error": "On alloys and other crystals with few anions or none in our tests, it missed measured formation enthalpies by 0.05 eV per atom and volumes by 1.5% on average. Its competing phases and elements may have used any of our builds. Put on one zero, their energies agreed within 0.13 meV per atom in nine of ten, but about one magnetic run in fifty ended in another state."}, "notes": ["The hull is built from a list of measured and predicted phases of these elements, in the same method. Most of those were relaxed by a learned potential and then loosely by DFT, which in a few left the potential's cell as it was.", "In our tests the cohesive energies of 22 transition metals missed by 0.4 eV per atom on average, and a compound carries its elements' errors in proportion.", "The states at the Fermi level are averaged over about 0.1 eV.", "A label such as Ca1 counts that element's sites, in the structure's order.", "The formation energy is relative to fcc Ca, fcc Ag and α-Ga.", "Our list of phases has no other structure of this formula, so none was compared."], "values": {"formation_energy_eV_per_atom": -0.319, "energy_above_hull_meV_per_atom": 38, "cohesive_energy_eV_per_atom": 3.01, "band_gap_eV": 0.0, "states_at_fermi_level_per_eV_per_atom": 0.36, "unenhanced_sommerfeld_coefficient_mJ_per_K2_per_mol_of_atoms": 0.85, "density_g_per_cm3": 6.62, "volume_Å3_per_atom": 20.01, "magnetic_order": "none", "dimensions_of_bonding": 3, "is_polar": false, "nearest_neighbours_Å": {"Ag–Ga": 2.61, "Ga–Ga": 2.63, "Ag–Ag": 2.79, "Ca–Ag": 3.09}, "neighbours": {"Ca1": "10 Ag at 3.11 to 3.68 Å and 6 Ga (2 at 3.16 and 4 at 3.46 Å)", "Ca2": "8 Ag at 3.09 to 3.48 Å and 8 Ga at 3.16 to 3.54 Å", "Ag1": "4 Ga (2 at 2.72 and 2 at 2.84 Å), 5 Ag (4 at 2.90 and 1 at 3.43 Å) and 4 Ca (2 at 3.22 and 2 at 3.63 Å)", "Ag2": "3 Ag (2 at 2.79 and 1 at 3.43 Å), 6 Ga (2 at 2.83 and 4 at 2.87 Å) and 4 Ca (2 at 3.23 and 2 at 3.68 Å)", "Ag3": "4 Ga (2 at 2.61, 1 at 2.70 and 1 at 2.77 Å), 2 Ag at 2.90 Å and 4 Ca (1 at 3.11, 2 at 3.16 and 1 at 3.48 Å)", "Ag4": "4 Ga (1 at 2.62, 2 at 2.68 and 1 at 2.84 Å), 1 Ag at 2.79 Å and 5 Ca (2 at 3.09, 1 at 3.36 and 2 at 3.47 Å)", "Ga1": "2 Ga at 2.63 Å, 6 Ag (2 at 2.70, 2 at 2.83 and 2 at 2.84 Å) and 4 Ca at 3.54 Å", "Ga2": "1 Ga at 2.63 Å, 5 Ag (2 at 2.68, 1 at 2.84 and 2 at 2.87 Å) and 4 Ca (3 at 3.16 and 1 at 3.41 Å)", "Ga3": "5 Ag at 2.61 to 2.77 Å and 5 Ca (2 at 3.21, 1 at 3.25 and 2 at 3.46 Å)"}, "lowest_mixture_of_other_formulas": [{"formula": "CaGa2", "space_group": "P6_3/mmc", "share_of_atoms": 0.536, "formation_energy_eV_per_atom": -0.601, "structure_is_from": "the Materials Project"}, {"formula": "Ag", "share_of_atoms": 0.304}, {"formula": "Ca2Ag7", "space_group": "Cmcm", "share_of_atoms": 0.161, "formation_energy_eV_per_atom": -0.218, "structure_is_from": "the Materials Project"}], "energy_above_that_mixture_meV_per_atom": 38}, "structure": {"origin_choice": 2, "cell": {"a": 4.52, "b": 13.522, "c": 9.168}, "sites": [["Ca", "2a", 0.25, 0.25, 0.2419], ["Ca", "4e", 0.25, 0.5482, 0.2538], ["Ag", "2b", 0.25, 0.75, 0.0676], ["Ag", "2b", 0.25, 0.75, 0.4418], ["Ag", "4e", 0.25, 0.1178, 0.9641], ["Ag", "4e", 0.25, 0.581, 0.6167], ["Ga", "2a", 0.25, 0.25, 0.744], ["Ga", "4e", 0.25, 0.1207, 0.5296], ["Ga", "4e", 0.25, 0.5825, 0.9027]], "relaxed_in": "r²SCAN", "before_relaxation": {"source": "a calculated one from the Alexandria database", "space_group": "Pmmn", "origin_choice": 2, "cell": {"a": 4.576, "b": 13.617, "c": 9.255}, "sites": [["Ca", "2a", 0.25, 0.25, 0.2461], ["Ca", "4e", 0.25, 0.5473, 0.2521], ["Ag", "2b", 0.25, 0.75, 0.0679], ["Ag", "2b", 0.25, 0.75, 0.4368], ["Ag", "4e", 0.25, 0.1165, 0.9667], ["Ag", "4e", 0.25, 0.5814, 0.6144], ["Ga", "2a", 0.25, 0.25, 0.7482], ["Ga", "4e", 0.25, 0.1196, 0.5328], ["Ga", "4e", 0.25, 0.5839, 0.9]]}}, "notes_on_the_results": {"notes": ["DFT reaches this structure both by itself and after a learned potential has taken the relaxation's first steps. No distortion of lower symmetry was looked for, except any that an order of spins or orbitals brings, so the crystal may be unstable against one.", "No lower state came from starting with parallel spins."]}, "run_times": {"relaxation_and_ground_state": ["The learned potential PET-MAD, first guess at the structure, which DFT may not use (28 atoms): 17 s on 4 vCPUs (AMD EPYC).", "r²SCAN single point, 2 runs (28 atoms, 16 k-points, spin-polarised): 77 to 82 s each on 4 vCPUs (Intel Xeon).", "r²SCAN single point, 4 runs (28 atoms): from 17 s (60 k-points, light settings) to 48 s (162 k-points) on 16 vCPUs (Intel Xeon), summing to 2.3 min.", "r²SCAN relaxation, 2 runs (28 atoms): 18 s (30 k-points, 4 steps) and 62 s (72 k-points, 6 steps) on 16 vCPUs (Intel Xeon).", "r²SCAN single point with band energies (28 atoms, 72 k-points, bands at 84 k-points): 86 s on 16 vCPUs (Intel Xeon).", "Together these used 93 vCPU-minutes."]}}